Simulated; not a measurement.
{"formula": "CaNi4As2", "space_group": "R-3m", "property": "relaxed structure and formation energy", "method": {"name": "r²SCAN", "program": "dft", "known_error": "On compounds other than oxides and halides in our tests, it missed measured formation enthalpies by 0.06 eV per atom and volumes by 1.6% on average. Its competing phases and elements may have used any of our builds. Put on one zero, their energies agreed within 0.13 meV per atom in nine of ten, but about one magnetic run in fifty ended in another state."}, "notes": ["A learned potential took the relaxation's first steps, and DFT finished it. No distortion of lower symmetry was looked for, except any that an order of spins or orbitals brings, so the crystal may be unstable against one.", "The hull is built from a list of measured and predicted phases of these elements, in the same method. Most of those were relaxed by a learned potential and then loosely by DFT, which in a few left the potential's cell as it was.", "In our tests the cohesive energies of 22 transition metals missed by 0.4 eV per atom on average, and a compound carries its elements' errors in proportion.", "The states at the Fermi level are averaged over about 0.1 eV.", "A label such as Ni1 counts that element's sites, in the structure's order.", "The formation energy is relative to fcc Ca, ferromagnetic fcc Ni and black As (not its usual form)."], "values": {"formation_energy_eV_per_atom": -0.509, "energy_above_hull_meV_per_atom": 38, "cohesive_energy_eV_per_atom": 4.29, "band_gap_eV": 0.0, "states_at_fermi_level_per_eV_per_atom": 0.64, "unenhanced_sommerfeld_coefficient_mJ_per_K2_per_mol_of_atoms": 1.51, "density_g_per_cm3": 6.88, "volume_Å3_per_atom": 14.64, "magnetic_order": "none", "dimensions_of_bonding": 3, "is_polar": false, "nearest_neighbours_Å": {"Ni–As": 2.34, "Ca–As": 2.99}, "neighbours": {"Ca": "6 As at 2.99 Å [CaAs₆ octahedron, angles 83 to 97°]", "Ni1": "4 As (1 at 2.34 and 3 at 2.66 Å) and 6 Ni (3 at 2.42 and 3 at 2.49 Å) [NiAs₄ tetrahedron, uneven bonds, angles 96 to 121°]", "Ni2": "3 As at 2.36 Å and 4 Ni (3 at 2.42 and 1 at 2.55 Å)", "As": "7 Ni (1 at 2.34, 3 at 2.36 and 3 at 2.66 Å) and 3 Ca at 2.99 Å"}, "shortest_distances_of_other_pairs_Å": {"Ca–Ni": 3.27, "Ca–Ca": 3.96}, "lowest_mixture_of_other_formulas": [{"formula": "Ca2Ni7As4", "space_group": "Pmn2_1", "share_of_atoms": 0.929, "formation_energy_eV_per_atom": -0.59, "structure_is_by_analogy": true}, {"formula": "Ni", "share_of_atoms": 0.071}], "energy_above_that_mixture_meV_per_atom": 38}, "structure": {"cell": {"a": 3.962, "c": 22.615}, "sites": [["Ca", "3a", 0, 0, 0], ["Ni", "6c", 0, 0, 0.1447], ["Ni", "6c", 0, 0, 0.4435], ["As", "6c", 0, 0, 0.2483]], "relaxed_in": "r²SCAN", "before_relaxation": {"source": "a calculated one from the Alexandria database", "space_group": "R-3m", "cell": {"a": 4.014, "c": 22.64}, "sites": [["Ca", "3a", 0, 0, 0], ["Ni", "6c", 0, 0, 0.1442], ["Ni", "6c", 0, 0, 0.4425], ["As", "6c", 0, 0, 0.2486]]}}, "notes_on_the_results": {"notes": ["Through its 6 As, Ca shares faces with 2 Ni, edges with 6 Ca and 6 Ni, and corners with 24 Ni. Through its 4 As, Ni1 shares a face with 1 Ca, edges with 6 Ni, and corners with 9 Ca and 12 Ni (Ni–As–Ni 76 to 136°). Through its 3 As, Ni2 shares edges with 3 Ca and 3 Ni, and corners with 3 Ca and 12 Ni (Ni–As–Ni 76 to 136°).", "Another structure of this formula, one from OQMD in space group P4_2/mnm, lies 22 meV per atom below the crystal. That structure has a formation energy of −0.531 eV per atom and 14.0 Å³ per atom, and is listed with 14 atoms in its primitive cell. On its own mesh of k-points, that structure's gap is zero in r²SCAN.", "No lower state came from starting with parallel or opposed spins. The first, coarse run had moments, which died in the relaxation."]}, "run_times": {"relaxation_and_ground_state": ["The learned potential PET-OMat, first guess at the structure, which DFT may not use (7 atoms): 10 s on 4 vCPUs (AMD EPYC).", "r²SCAN single point, 10 runs: from 6 s (7 atoms, 392 k-points, light settings) to 30 s (14 atoms, 196 k-points, spin-polarised, light settings) on 4 vCPUs, summing to 2.5 min.", "r²SCAN single point (14 atoms, 196 k-points, spin-polarised, light settings): 13 s on 16 vCPUs (Intel Xeon).", "r²SCAN relaxation, 3 runs (7 atoms): from 7 s (1,323 k-points, 4 steps) to 9 s (400 k-points, spin-polarised, 6 steps) on 16 vCPUs (AMD EPYC), summing to 24 s.", "r²SCAN single point with band energies (7 atoms, 500 k-points, bands at 276 k-points): 7 s on 16 vCPUs (AMD EPYC).", "Together these used 23 vCPU-minutes."]}}